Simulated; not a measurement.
{"formula": "SrGeOSe2", "space_group": "P2_12_12_1", "property": "Bader charges", "method": {"name": "r²SCAN, with Bader's analysis of the density", "program": "our DFT code", "known_error": "In our tests on over 100 crystals, our DFT code's and VASP's mean charges of an element differed by 0.01 e in the median, and by about 0.3 e at most, in perchlorates, where our DFT code's match a calculation with all the electrons."}, "notes": ["A Bader charge is not an oxidation state: in a salt it's usually smaller, and in an alloy it also counts how the atoms share the space.", "Our own script averages the atoms' charges, and gives any maximum of the density on a bond between two like atoms of a non-metal or metalloid to those atoms.", "The remaining notes are on the crystal's structure and ground state.", "The gap in r²SCAN is typically 20 to 30% too narrow, by our tests."], "values": {"mean_charges_e": {"Sr": 1.59, "Ge": 1.69, "O": -1.33, "Se": -0.97}, "mean_basin_volumes_Å3": {"Sr": 20.2, "Ge": 12.4, "O": 14.6, "Se": 38.7}}, "structure": {"cell": {"a": 4.695, "b": 8.38, "c": 12.666}, "sites": [["Sr", "4a", 0.0816, 0.0668, 0.146], ["Ge", "4a", 0.2325, 0.3393, 0.5671], ["O", "4a", 0.0209, 0.82, 0.0384], ["Se", "4a", 0.0777, 0.2502, 0.7297], ["Se", "4a", 0.079, 0.4132, 0.0324]], "relaxed_in": "r²SCAN", "starting_structure": "a calculated one from the Open Quantum Materials Database"}, "ground_state": {"method": "r²SCAN", "program": "our DFT code", "energy_above_hull_meV_per_atom": 0, "magnetic_order": "none"}, "run_times": {"this_property": ["Our DFT code, r²SCAN single point with Bader charges (20 atoms, 96 k-points): 18 s on 16 vCPUs (AMD EPYC)."]}}